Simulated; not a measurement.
{"formula": "TaAu2", "space_group": "I4/mmm", "property": "relaxed structure and formation energy", "method": {"name": "r²SCAN", "program": "our DFT code", "known_error": "On alloys and other crystals with few anions or none in our tests, it missed measured formation enthalpies by 0.05 eV per atom and volumes by 1.5% on average. Its competing phases and elements may have used any of our builds. Put on one zero, their energies agreed within 0.13 meV per atom in nine of ten, but about one magnetic run in fifty ended in another state."}, "notes": ["A learned potential took the relaxation's first steps, and DFT finished it. No distortion of lower symmetry was looked for, except any that an order of spins or orbitals brings, so the crystal may be unstable against one.", "The values with spin–orbit coupling rest on a further run, with no atom moved. All the others leave it out. In our tests on six compounds, our DFT code and VASP differed by 0.01 eV per atom on average in the coupling's effect on the formation energy.", "The hull is built from a list of measured and predicted phases of these elements, in the same method. Most of those were relaxed by a learned potential and then loosely by DFT, which in a few left the potential's cell as it was.", "In our tests the cohesive energies of 22 transition metals missed by 0.4 eV per atom on average, and a compound carries its elements' errors in proportion.", "The states at the Fermi level are averaged over about 0.1 eV.", "The formation energy is relative to bcc Ta and fcc Au."], "values": {"formation_energy_eV_per_atom": -0.085, "energy_above_hull_meV_per_atom": 13, "cohesive_energy_eV_per_atom": 5.02, "band_gap_eV": 0.0, "states_at_fermi_level_per_eV_per_atom": 0.53, "unenhanced_sommerfeld_coefficient_mJ_per_K2_per_mol_of_atoms": 1.26, "density_g_per_cm3": 18.28, "volume_Å3_per_atom": 17.41, "magnetic_order": "none", "formation_energy_with_spin_orbit_eV_per_atom": -0.109, "band_gap_with_spin_orbit_eV": 0.0, "states_at_fermi_level_with_spin_orbit_per_eV_per_atom": 0.53, "dimensions_of_bonding": 3, "is_polar": false, "nearest_neighbours_Å": {"Ta–Au": 2.86}, "neighbours": {"Ta": "8 Au at 2.86 Å and 4 Ta at 2.93 Å [cuboctahedron]", "Au": "4 Ta at 2.86 Å and 8 Au (4 at 2.93 and 4 at 2.99 Å) [cuboctahedron]"}, "lowest_mixture_of_other_formulas": [{"formula": "TaAu4", "space_group": "I4/mmm", "share_of_atoms": 0.667, "formation_energy_eV_per_atom": -0.062, "structure_is_from": "Alexandria"}, {"formula": "Ta3Au2", "space_group": "I4/mmm", "share_of_atoms": 0.333, "formation_energy_eV_per_atom": -0.172, "structure_is_by_analogy": true}], "energy_above_that_mixture_meV_per_atom": 13}, "structure": {"cell": {"a": 2.928, "c": 12.18}, "sites": [["Ta", "2a", 0, 0, 0], ["Au", "4e", 0, 0, 0.3384]], "relaxed_in": "r²SCAN", "before_relaxation": {"source": "a calculated one from the Alexandria database", "space_group": "I4/mmm", "cell": {"a": 2.956, "c": 12.262}, "sites": [["Ta", "2a", 0, 0, 0], ["Au", "4e", 0, 0, 0.3389]]}}, "notes_on_the_results": {"notes": ["Another structure of this formula, one built by analogy with a form of NbAu₂, in space group P6/mmm, lies 30 meV per atom above the crystal.", "The relaxed crystal is itself among the listed phases, one from Alexandria.", "No lower state came from starting with parallel or opposed spins."]}, "run_times": {"relaxation_and_ground_state": ["The learned potential PET-MAD, first guess at the structure, which DFT may not use (3 atoms): 10 s on 4 vCPUs (AMD EPYC).", "Our DFT code, r²SCAN single point, 8 runs: from 5 s (3 atoms, 576 k-points, light settings) to 15 s (6 atoms, 288 k-points, spin-polarised, light settings) on 4 vCPUs (AMD EPYC), summing to 69 s.", "Our DFT code, r²SCAN relaxation (3 atoms, 675 k-points, 5 steps): 9 s on 4 vCPUs (AMD EPYC).", "Our DFT code, r²SCAN relaxation (3 atoms, 4,096 k-points, 7 steps): 12 s on 16 vCPUs (AMD EPYC).", "Our DFT code, r²SCAN single point with band energies (3 atoms, 800 k-points, bands at 346 k-points): 10 s on 4 vCPUs (AMD EPYC).", "Our DFT code, r²SCAN single point with density of states (3 atoms, 3,087 k-points): 15 s on 4 vCPUs (AMD EPYC).", "Our DFT code, r²SCAN+SOC single point with density of states (3 atoms, 3,087 k-points): 25 s on 16 vCPUs (AMD EPYC).", "Together these used 17 vCPU-minutes."]}}